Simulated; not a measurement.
{"formula": "Ca2Rh4SbAs3", "space_group": "P-4m2", "property": "optical response and colour of a metal", "method": {"name": "r²SCAN", "program": "dft", "known_error": "In our tests on 21 metals, its reflectance near 633 nm missed the measured one by 4 percentage points in the median, but by 19 to 28 in copper, TiN and AuAl₂, and in an earlier test by 38 in VN."}, "notes": ["The spectrum is that of independent particles, without local fields or spin–orbit coupling. The free electrons' damping isn't calculated, but taken as 0.1 eV. The transitions between bands are smeared by 0.1 eV, and their lifetimes, which would smooth peaks and dips, are left out.", "A reflectance is a flat surface's at normal incidence, and the colour is that of its mirror reflection in daylight. They and ε are means over polarisations. The film is free-standing and has that mean ε, and the sunlight is AM1.5G. The sphere is far smaller than the wavelength, and a value for a range is a mean over photon energy.", "The lowest plasmon is taken as the first energy at which ε₁ rises through zero with an ε₂ under 2, or under 5 if that zero is sharp. The strongest peak of energy loss can lie far higher. Over 8 eV ε₁ often grazes zero, so the plasmon can be many eV wide, and another zero could have counted. Its energy hasn't been tested against measurement."], "structure": {"cell": {"a": 4.224, "c": 10.446}, "sites": [["Ca", "2g", 0, 0.5, 0.242], ["Rh", "1a", 0, 0, 0], ["Rh", "1b", 0.5, 0.5, 0], ["Rh", "2g", 0, 0.5, 0.64], ["Sb", "1c", 0.5, 0.5, 0.5], ["As", "1d", 0, 0, 0.5], ["As", "2g", 0, 0.5, 0.8702]], "relaxed_in": "r²SCAN", "starting_structure": "a calculated one from the Alexandria database"}, "values": {"unscreened_plasma_energy_of_free_electrons_eV": 3.54, "least_unscreened_plasma_energy_over_polarisations_eV": 2.1, "polarisation_of_plasmon_and_onset": "across c", "lowest_plasmon_eV": 17.75, "interband_onset_eV": null, "reflectance_percent": {"450 nm": 39, "550 nm": 48, "633 nm": 55, "650 nm": 57}, "permittivity_at_633_nm": {"ε1": -5.0, "ε2": 11}, "interband_ε2": {"0.5 eV": 64, "0.75 eV": 48, "1 eV": 29, "1.25 eV": 26, "1.5 eV": 26, "2 eV": 11, "3 eV": 7.0, "5 eV": 7.7}, "plasmonic_quality_−ε1/ε2_at_633_nm": 0.44, "colour_CIELAB": {"L*": 75, "a*": 2, "b*": 10, "C*": 10}, "sunlight_absorbed_by_an_opaque_piece_percent": 43, "daylight_through_a_10_nm_film_percent": 40, "width_of_hyperbolic_range_eV": 0.0, "absorption_of_a_small_sphere_in_water_um2_per_um3": {"400 to 700 nm": 25, "700 to 1350 nm": 6.4}, "mean_interband_ε2_from_800_to_2500_nm": 36}, "ground_state": {"method": "r²SCAN", "program": "dft", "energy_above_hull_meV_per_atom": 84, "magnetic_order": "none"}, "notes_on_the_results": {"notes": ["The free electrons' plasma energy is 3.54 eV (4.1 across c and 2.1 along c). The plasmon is given for light polarised across c, where the crystal conducts best. That polarisation's ε₁ first rises through zero at 2.26 eV, but with an ε₂ of 9.5 that is too damped to count as a plasmon. The lowest zero that is sharp, or has little loss, is the plasmon at 17.75 eV.", "Up to 8 eV, the mean ε₂ of the transitions between bands has a local peak of 9.2 at 5.4 eV. For light polarised across c, the ε₂ of the transitions between bands is already over 1 at 0.3 eV, the lowest energy that is looked at, so no onset is given. A clear window, in which it stays under 1 just above the plasmon, is looked for only where the plasmon lies under 5 eV.", "At 633 nm, by axis, ε is −2.9 + 11i across c and −9.4 + 12i along c. Depending on the polarisation, it reflects 50% across c and 65% along c, a contrast of 15 points.", "Between 0.5 and 5 eV, a small sphere of it in water absorbs with its most prominent peak at 3.00 eV, where its cross-section for each volume is 34 μm² per μm³ and ε is −1.6 + 5.8i for the polarisation that absorbs most. By 5 eV that cross-section has risen further, to 42. The sphere's plasmon needs ε₁ near −3.5 and a small ε₂.", "From 2.26 eV to 3.12 eV, ε₁ is negative for one polarisation and positive for another, and that is the widest of several such stretches. But to count as hyperbolic it has to be larger in size than ε₂ in both, and no such range is 0.05 eV wide. Within that stretch it comes nearest at 2.96 eV, where ε is 2.4 + 7.6i across c and −1.9 + 6.2i along c."]}, "run_times": {"this_property": ["r²SCAN single point with independent-particle optics (10 atoms, 300 k-points, 75-point k-mesh for the optics, 161 bands, k·p interpolation between the k-points): 95 s on 4 vCPUs (AMD EPYC)."]}}